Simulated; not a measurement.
{"formula": "Sc3Ir4Sn", "space_group": "R-3m", "property": "Mössbauer parameters", "of": {"nucleus": "193Ir"}, "method": {"name": "r²SCAN", "program": "our DFT code", "known_error": "In our tests its isomer shifts missed 7 measured ones by 0.12 mm/s on average, of a range of 2.5, but none was in an alloy."}, "notes": ["The parameters are for atoms at rest. They are calculated with harder PAW data than usual. Velocities are for the γ ray of 73 keV. The splitting has the sign of eQVzz, for the ground level's tabulated quadrupole moment Q of +751 mb (Stone, IAEA, INDC(NDS)-0833, 2021). A site's number counts its element's sites in the structure's order.", "The hyperfine field rests on the calculated magnetic order, leaves out its orbital and dipolar parts, which can be as large, and isn't given as a value. It has hardly been tested at this nucleus, and may be several times off.", "The isomer shift is against Ir metal, from the density at the nucleus by a straight line that is fitted to the measured shifts of 7 sites. So few sites make the known error itself unsure, and five of them are complex ions, which we calculated in salts of our own choice. We have compared this nucleus's splitting with measurement in only one oxide, where they agreed.", "Spin–orbit coupling is left out, which can move the gradients at and beside Ir and Sn. In our tests it moved some heavy elements' by next to nothing, and Bi's in Bi₂Se₃ by over half.", "The gradients are those of the magnetic state, whose order, uneven filling of the orbitals or slight distortion can give a site a gradient or an asymmetry that the structure's symmetry forbids.", "In our repeats, our DFT code's and VASP's largest splittings of this nucleus differed by over a quarter in 8 of 34 crystals."], "caution": "The crystal's structure or ground state is in some doubt; see the notes after the results.", "values": {"sites": {"Ir1": {"isomer_shift_mm_per_s": -0.1, "contact_hyperfine_field_T": null}, "Ir2": {"isomer_shift_mm_per_s": 0.65, "contact_hyperfine_field_T": null}}, "mean_isomer_shift_mm_per_s": 0.27}, "structure": {"cell": {"a": 4.541, "c": 22.371}, "sites": [["Sc", "3a", 0, 0, 0], ["Sc", "6c", 0, 0, 0.2491], ["Ir", "6c", 0, 0, 0.1233], ["Ir", "6c", 0, 0, 0.3742], ["Sn", "3b", 0, 0, 0.5]], "relaxed_in": "r²SCAN", "starting_structure": "a calculated one from the Alexandria database"}, "ground_state": {"method": "r²SCAN", "program": "our DFT code", "energy_above_hull_meV_per_atom": 51, "magnetic_order": "ferromagnetic"}, "notes_on_the_results": {"notes": ["At Ir1 the calculation gives a contact hyperfine field of +65.7 T, counted as positive along the crystal's net spin moment.", "At Ir2 the calculation gives a contact hyperfine field of +77.7 T, counted as positive along the crystal's net spin moment.", "By Löwdin's projections, Ir1's d orbitals hold 8.19 electrons, and dxy + dx²−y² − (dxz + dyz)/2 − dz² is 0.00, with z along the axis of Vzz; Ir2's d orbitals hold 8.11 electrons, and dxy + dx²−y² − (dxz + dyz)/2 − dz² is +0.01, with z along the axis of Vzz. These counts move charge from anions to cations, so they compare only between sites with like neighbours, and to about 0.03 electron. A positive imbalance makes Vzz more positive, but uneven p orbitals, which aren't counted, often outweigh it.", "The remaining notes are on the crystal's structure and ground state.", "DFT often gives a metal weak moments that the real one lacks, so this one's may not be real.", "Spin–orbit coupling takes the ground state's density of states at the Fermi level from 0.39 to 0.48 per eV per atom."]}, "run_times": {"this_property": ["Our DFT code, r²SCAN single point with electric field gradients, 2 runs (8 atoms, spin-polarised, 800 eV cutoff): 88 s (1,372 k-points) and 3.1 min (2,916 k-points) on 16 vCPUs (AMD EPYC).", "Our DFT code, r²SCAN single point (8 atoms, 864 k-points, spin-polarised): 23 s on 16 vCPUs (AMD EPYC).", "Together these used 79 vCPU-minutes."]}}